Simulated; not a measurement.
{"formula": "La2AsN", "space_group": "P2/c", "property": "spin–orbit splittings at the band edges", "method": {"name": "r²SCAN with spin–orbit coupling", "program": "dft", "known_error": "In our tests on 11 semiconductors with no atom heavier than tellurium, r²SCAN's split-off energies were typically 5% under the measured ones (in Carrier and Wei, arXiv:cond-mat/0403409), while its gaps are usually too narrow, and its spin splittings have had only one test against measurement (Sakano et al., arXiv:1205.3005)."}, "notes": ["The bands, and so the gap, were made self-consistent with spin–orbit coupling, with no atom moved.", "The crystal has an inversion, which with time reversal keeps every level twofold, so no band's spins are split.", "Coordinates of k are in the reciprocal axes of the conventional cell."], "caution": "The crystal's structure or ground state is in some doubt; see the notes after the results.", "values": {"r²SCAN_gap_without_the_coupling_eV": 0.58, "r²SCAN_gap_with_the_coupling_eV": 0.57, "valence_top_at": "near k = (0, 0.04, 0)", "conduction_bottom_at": "near k = (0, 0.17, 0)", "valence_spin_splitting_meV": 0, "valence_spin_splitting_coefficient_α_eV_Å": 0, "conduction_spin_splitting_meV": 0, "conduction_spin_splitting_coefficient_α_eV_Å": 0}, "structure": {"cell": {"a": 6.077, "b": 6.039, "c": 12.405, "beta": 116.65}, "sites": [["La", "4g", 0.0918, 0.224, 0.1009], ["La", "4g", 0.3128, 0.229, 0.8512], ["As", "4g", 0.3849, 0.2695, 0.3751], ["N", "4g", 0.0445, 0.1625, 0.6231]], "relaxed_in": "r²SCAN+rVV10", "starting_structure": "a calculated one from the Alexandria database"}, "ground_state": {"method": "r²SCAN+rVV10", "program": "dft", "energy_above_hull_meV_per_atom": 131, "magnetic_order": "none"}, "notes_on_the_results": {"notes": ["Without the coupling, neither edge is a threefold level that lies clear of the other bands, so no split-off energy is given.", "The remaining notes are on the crystal's structure and ground state.", "Another structure of this formula, one built by analogy with a form of La₂BiN, in space group P4/nmm, lies 51 meV per atom below the crystal.", "At its size, the gap in r²SCAN+rVV10 is typically 20 to 40% too narrow, by our tests, and can be under half the real one."]}, "run_times": {"this_property": ["r²SCAN single point (16 atoms, 24 k-points): 17 s on 4 vCPUs (Intel Xeon).", "r²SCAN single point (16 atoms, 100 k-points): 19 s on 16 vCPUs (Intel Xeon).", "r²SCAN single point with band energies, 2 runs (16 atoms, 60 k-points): 19 s (bands at 115 k-points) and 19 s (bands at 15 k-points) on 16 vCPUs (Intel Xeon).", "r²SCAN single point with band energies (16 atoms, 60 k-points, bands at 10 k-points): 35 s on 4 vCPUs (Intel Xeon).", "r²SCAN+SOC single point with band energies (16 atoms, 48 k-points, with a search for the band edges over many further k-points): 59 s on 16 vCPUs (Intel Xeon).", "Together these used 34 vCPU-minutes."]}}